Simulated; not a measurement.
{"formula": "La4NiFe3O12", "space_group": "P-1", "property": "Bader charges", "method": {"name": "r²SCAN+U (U = 2.4 eV on Ni and 2.5 eV on Fe), with Bader's analysis of the density", "program": "our DFT code", "known_error": "In our tests on over 100 crystals, our DFT code's and VASP's mean charges of an element differed by 0.01 e in the median, and by about 0.3 e at most, in perchlorates, where our DFT code's match a calculation with all the electrons."}, "notes": ["Sites are numbered by element in the order of the structure's list, and are given only where an element's atoms differ by 0.05 e or more.", "A Bader charge is not an oxidation state: in a salt it's usually smaller, and in an alloy it also counts how the atoms share the space.", "Our own script averages the atoms' charges, and gives any maximum of the density on a bond between two like atoms of a non-metal or metalloid to those atoms.", "Electrons between the atoms, as in an electride, count as an atom's unless the density has a maximum there.", "The remaining notes are on the crystal's structure and ground state.", "r²SCAN+U can choose the wrong magnetic order, or give one to a crystal that really has none."], "caution": "The crystal's structure or ground state is in some doubt; see the notes after the results.", "structure": {"cell": {"a": 5.538, "b": 5.537, "c": 7.856, "alpha": 89.98, "beta": 89.73, "gamma": 90.06}, "sites": [["La", "2i", 0.0065, 0.4695, 0.248], ["La", "2i", 0.4951, 0.9717, 0.2476], ["Ni", "1a", 0, 0, 0], ["Fe", "1b", 0, 0, 0.5], ["Fe", "1e", 0.5, 0.5, 0], ["Fe", "1h", 0.5, 0.5, 0.5], ["O", "2i", 0.0723, 0.9872, 0.75], ["O", "2i", 0.2139, 0.7141, 0.4608], ["O", "2i", 0.2295, 0.7186, 0.0383], ["O", "2i", 0.2852, 0.2131, 0.4601], ["O", "2i", 0.2821, 0.2274, 0.0392], ["O", "2i", 0.4249, 0.4861, 0.7487]], "relaxed_in": "r²SCAN+U (U = 2.4 eV on Ni and 2.5 eV on Fe)", "starting_structure": "a calculated one from the Materials Project"}, "values": {"mean_charges_e": {"La": 2.16, "Ni": 1.38, "Fe": 1.9, "O": -1.31}, "charges_of_unlike_sites_e": {"O1": -1.29, "O2": -1.34, "O3": -1.28, "O4": -1.34, "O5": -1.28, "O6": -1.33}, "mean_basin_volumes_Å3": {"La": 17.4, "Ni": 8.0, "Fe": 7.1, "O": 11.8}}, "ground_state": {"method": "r²SCAN+U", "program": "our DFT code", "energy_above_hull_meV_per_atom": 9, "magnetic_order": "ferrimagnetic"}, "notes_on_the_results": {"notes": ["The remaining notes are on the crystal's structure and ground state.", "The ground state's Fermi level lies about 1.0 eV below a gap of about 0.9 eV, with 1 hole between them for every 20 atoms.", "The crystal comes out as a metal with its U, which suits insulators: a U favours moments, and an order of charges or orbitals that would open a gap can be missed."]}, "run_times": {"this_property": ["Our DFT code, r²SCAN+U single point with Bader charges (20 atoms, 378 k-points, spin-polarised): 1.8 min on 16 vCPUs (AMD EPYC)."]}}